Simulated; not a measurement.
{"step": "Ir(CH2CHCHCH2)(Cp)* + O* → Ir(Cp)* + CH2CHCH(CH2)O*", "abbreviations": {"Cp": "cyclopentadienyl, C5H5"}, "face": "Ir(111)", "about": "Part of a network of reactions for the thermal atomic layer deposition of Ir on itself. The slab was cut from the crystal at rev-vdW-DF2's lattice (a = 3.859 Å), and is 11.1 Å thick, with its lowest 67% of atoms held. In rev-vdW-DF2's tests of this slab with Cl, CO and an adatom, a finer k-mesh than the energies' moved an energy of adsorption by up to 0.02 eV (1.0%), a wider cell (where the site was the same) by 0.05 eV (2.3%), and more held layers by 0.06 eV (2.9%), where the percentages are of those energies' mean size.", "method": "Plane-wave PAW DFT in our DFT code. rev-vdW-DF2 made the structures and vibrations, from starts that learned potentials proposed, and r²SCAN+rVV10, optB88-vdW and RPBE are single points on those structures. optB88-vdW is close kin to rev-vdW-DF2, so their agreement shows little, and RPBE has no dispersion, so it binds large fragments too weakly. A star marks what is adsorbed. Each fragment is alone in its cell on a clean face, where a film that grows is crowded and rough. Energies are electronic, with no zero-point energy unless they say so. The slab is Ir150, with its lowest 100 atoms held, in a cell of 1.61 nm² by 30 Å, with a dipole correction. Its k-mesh is 2×2 shifted for structures and 3×3 shifted for energies, which are extrapolated from a Gaussian smearing of 0.2 eV. Each energy had a search for lower electronic states. rev-vdW-DF2's also tested for a magnet, and the other methods have spin only where it found one. Wavenumbers are with the slab held still, so by the reduced mass the stretch of a bond to one of its atoms is too low, by up to about half where that atom is much the lighter. Reactants and products are each at their lowest found, and apart, from runs that aren't among those timed here. For a metal complex that any cycle doses, a whole silane, H2, O2, O3 and N2O, that is only among the forms in which it lands from the gas. Atoms count as bonded within 1.22 times the sum of their covalent radii plus 0.1 Å, and hollows of different stacking aren't told apart.", "search": "The learned potential PET-MAD began 64 scans, and refined the lowest, which it also tried at 24 other places. Another learned potential climbed from 32 copies of the lowest tops. DFT tried 3 of the lowest paths, and a lower one may exist. Moves between sites and conformers are taken to be faster than the step. One calculator jumped between all these structures, which is the likely cause of any warning on its trajectory's energy.", "known_errors": ["Against 15 barriers of small molecules on Ru, Rh, Ir and NiAl, derived from measurements (three are those of functionals that match molecular beams, one of them RPBE), the mean absolute error was 0.41 eV (46% of the mean size) in rev-vdW-DF2, 0.50 (55%) in r²SCAN+rVV10, 0.35 (39%) in optB88-vdW and 0.16 (18%) in RPBE. On average rev-vdW-DF2 put the 7 from the gas 0.56 eV (77%) too low, the 5 splittings on the surface 0.29 eV (31%) too low and the 3 recombinations 0.28 eV (22%) too high. In rev-vdW-DF2, 29 differences between them of over 0.2 eV (0.87 on average) were 58% off, and 86% had the right sign. So rev-vdW-DF2 missed our pass mark (0.2 eV and 25%, with differences under 50% off and 85% right in sign). RPBE met it. Trends between faces are barely tested. No measured case had a halogen, a precursor or a large ligand, or was on Mo or a silicide.", "In all 26 whole reactions that were checked against tabulated enthalpies (of metal halides, carbonyls and RuO₄), all four methods put the way from the gaseous precursor to the film too far uphill, by a mean 1.6 to 1.9 eV a molecule (47% to 57% of the mean size). Their spread doesn't show this error, and how it's shared among the steps is unknown.", "A random 162 steps were searched again on PET-MAD alone, about three times as hard and from another seed. In rev-vdW-DF2 its top was over 0.1 eV lower (about 14% of a typical barrier) in 24, and that much higher in 11. Only 10 of the lower ones were converged saddles that lead to the products, and those were at most 0.5 eV lower.", "As a test of the program alone, VASP made r²SCAN+rVV10 single points on the same structures for 1099 steps of smaller fragments without spin. Its barriers differed from our DFT code's by a mean 0.004 eV (0.6% of their mean size), and by at most 0.03."], "outcome": "On the lowest proposed path DFT couldn't converge this step's saddle, so the barrier is only an estimate, which may be too high or too low. The top is no stationary point: DFT relaxed it with its reacting coordinates held where PET-MAD's path was highest, and with springs on any other bond within the adsorbate that was about to part. Its distances from the slab were held too, as a first relaxation slid away from that point or was otherwise unsound. ", "reaction_energy_eV": {"rev-vdW-DF2": -2.73, "r²SCAN+rVV10": -2.91, "optB88-vdW": -2.66, "RPBE": -2.07, "range": "0.84 eV, 32% of their mean size (0.25 eV without RPBE)", "signs": "agree"}, "in_rev-vdW-DF2": {"apart": {"Ir(CH2CHCHCH2)(Cp)*": "C to 1 Ir", "O*": "O to 3 Ir", "Ir(Cp)*": "Ir to 3 Ir", "CH2CHCH(CH2)O*": "C to 1 Ir (×3); O to 1 Ir"}, "at_the_top": {"bonds_to_the_slab_Å": {"C2–Ir(s)": [2.14], "C5–Ir(s)": [2.13], "O22–Ir(s)": [2.02, 2.03, 2.18]}, "own_bonds_Å": {"Ir1–C5": 2.34, "C2–C5": 1.52, "Ir1–H6": 1.9, "C5–H6": 1.19, "Ir1–C7": 2.19, "C5–C7": 1.47, "Ir1–C9": 2.22, "C7–C9": 1.43, "Ir1–C12": 2.13, "Ir1–C14": 2.19, "C12–C14": 1.44, "Ir1–C16": 2.22, "C14–C16": 1.43, "Ir1–C18": 2.24, "C16–C18": 1.44, "Ir1–C20": 2.18, "C12–C20": 1.45, "C18–C20": 1.43}, "bader_charge_e": -0.56, "bader_charges_e": {"Ir1": 0.52, "C2": -0.1, "C5": -0.17, "C7": -0.09, "C9": -0.14, "C12": -0.1, "C14": -0.08, "C16": -0.08, "C18": -0.08, "C20": -0.07, "O22": -0.79}, "work_function_eV": {"clean": 5.75, "with_it": 4.39}, "d_band_centre_of_the_bonded_atoms_when_clean_eV": -2.13, "largest_move_of_a_slab_atom_Å": 0.17, "wavenumbers_cm-1": "21 27 33 54 63 89 116 170 207 216 301 321 329 331 352 389 405 433 469 506 548 561 563 667 703 792 800 803 808 811 837 857 868 877 887 903 976 989 1007 1026 1036 1043 1050 1094 1165 1192 1225 1239 1317 1334 1362 1371 1384 1402 1428 2128 2934 2940 3002 3037 3100 3131 3141 3147 3155 3162", "structure_Å": "Ir1 0.00 0.00 4.00; C2 -0.68 -2.61 2.13; H3 -0.22 -3.41 2.73; H4 -1.69 -2.40 2.50; C5 0.20 -1.36 2.11; H6 -0.40 -0.33 2.18; C7 1.37 -1.38 2.99; H8 1.65 -2.34 3.43; C9 2.10 -0.19 3.31; H10 2.22 0.61 2.56; H11 2.90 -0.26 4.05; C12 -0.02 0.63 6.04; H13 0.85 0.59 6.69; C14 -0.44 1.75 5.24; H15 0.09 2.70 5.13; C16 -1.64 1.37 4.57; H17 -2.17 1.97 3.83; C18 -2.01 0.05 4.99; H19 -2.87 -0.51 4.63; C20 -1.01 -0.42 5.88; H21 -1.00 -1.39 6.38; O22 0.43 1.84 1.36; Ir(s) -0.90 -3.43 0.16; Ir(s) 0.48 -1.15 0.01; Ir(s) -0.97 1.24 0.03; Ir(s) 1.86 1.26 0.04; Ir(s) 0.45 3.61 0.08"}}, "notes": ["Ir(CH2CHCHCH2)(Cp)* is taken as it lands from the gas, with no full bond from its Ir to the slab. A form with one may be much lower, and may be the one in which it lands on another face.", "Whatever has over nine atoms other than H is in a wider cell than the rest. Each energy is taken against its own cell's clean slab.", "Another path has a saddle in rev-vdW-DF2, at +2.16 eV from this top."], "run_times": ["a search for a fragment's poses with the learned potential PET-MAD (171 atoms): 1,483 s on 16 vCPUs (Intel Xeon).", "a search for a step's saddles with the learned potential PET-MAD, 2 runs (172 atoms): 10,292 to 10,797 s each on 16 vCPUs (AMD EPYC).", "rev-vdW-DF2 search for a saddle and its ends in our DFT code, with the learned potential PET-MAD choosing the steps, 3 runs (172 atoms): 1,997 to 9,149 s each on 16 vCPUs (AMD EPYC, Intel Xeon).", "rev-vdW-DF2 relaxation of a slab in our DFT code (150 atoms): 177 s on 16 vCPUs (AMD EPYC).", "a run of our DFT code that needed more memory, 2 runs (150 to 172 atoms): 260 to 338 s each on 16 vCPUs (AMD EPYC).", "rev-vdW-DF2 single point on a slab in our DFT code, with a search for lower electronic states, 2 runs (150 to 172 atoms): 962 to 2,825 s each on 32 vCPUs (AMD EPYC, Intel Xeon).", "r²SCAN+rVV10 single point on a slab in our DFT code, with a search for lower electronic states, 2 runs (150 to 172 atoms): 475 to 625 s each on 16 vCPUs (AMD EPYC).", "optB88-vdW single point on a slab in our DFT code, with a search for lower electronic states, 2 runs (150 to 172 atoms): 189 to 336 s each on 16 vCPUs (AMD EPYC).", "RPBE single point on a slab in our DFT code, with a search for lower electronic states, 2 runs (150 to 172 atoms): 123 to 199 s each on 16 vCPUs (AMD EPYC).", "rev-vdW-DF2 single point on a slab in our DFT code, with a search for lower electronic states (150 atoms): 111 s on 16 vCPUs (AMD EPYC).", "searches for saddles and their ends with a learned potential, and not DFT (172 atoms): 29 s on one shared H100.", "rev-vdW-DF2 relaxation of a held top in our DFT code, with the learned potential PET-MAD choosing the steps (172 atoms): 383 s on 16 vCPUs (AMD EPYC).", "rev-vdW-DF2 force constants of an adsorbate by finite differences in our DFT code, 4 runs (172 atoms): 1,802 to 2,615 s each on 16 vCPUs (AMD EPYC, Intel Xeon)."]}